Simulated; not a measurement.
{"formula": "Ba13In2", "space_group": "P-1", "property": "relaxed structure and formation energy", "method": {"name": "r²SCAN", "program": "dft", "known_error": "On alloys and other crystals with few anions or none in our tests, it missed measured formation enthalpies by 0.05 eV per atom and volumes by 1.5% on average. Its competing phases and elements may have used any of our builds. Put on one zero, their energies agreed within 0.13 meV per atom in nine of ten, but about one magnetic run in fifty ended in another state."}, "notes": ["The hull is built from a list of measured and predicted phases of these elements, in the same method. Most of those were relaxed by a learned potential and then loosely by DFT, which in a few left the potential's cell as it was.", "The states at the Fermi level are averaged over about 0.1 eV.", "A label such as Ba1 counts that element's sites, in the structure's order.", "The formation energy is relative to bcc Ba and tetragonal In."], "caution": "Some of these results are doubtful; see the notes after them.", "values": {"formation_energy_eV_per_atom": -0.16, "energy_above_hull_meV_per_atom": 27, "cohesive_energy_eV_per_atom": 2.25, "band_gap_eV": 0.0, "states_at_fermi_level_per_eV_per_atom": 0.78, "unenhanced_sommerfeld_coefficient_mJ_per_K2_per_mol_of_atoms": 1.84, "density_g_per_cm3": 3.85, "volume_Å3_per_atom": 58.01, "magnetic_order": "antiferromagnetic", "kind_of_order_is_decided_in_this_method": true, "net_moment_μB_per_formula_unit": 0.0, "dimensions_of_bonding": 3, "is_polar": false, "nearest_neighbours_Å": {"Ba–In": 3.59}, "neighbours": {"Ba1": "2 In at 3.61 Å (180° apart) and 10 Ba at 4.18 to 4.84 Å", "Ba2": "2 In at 3.62 and 3.71 Å and 8 Ba at 3.92 to 4.66 Å", "Ba3": "1 In at 3.78 Å and 10 Ba at 4.07 to 4.84 Å", "Ba4 and Ba5": "1 In at 3.89 to 4.27 Å and 11 Ba at 4.18 to 4.92 Å", "Ba6": "1 In at 3.79 Å and 11 Ba at 4.21 to 4.85 Å", "Ba7": "2 In at 3.59 and 3.94 Å and 10 Ba at 4.17 to 4.84 Å", "In": "9 Ba at 3.59 to 4.27 Å"}, "lowest_mixture_of_other_formulas": [{"formula": "Ba", "share_of_atoms": 0.527}, {"formula": "Ba28In11", "space_group": "Imm2", "share_of_atoms": 0.473, "formation_energy_eV_per_atom": -0.395, "structure_is_by_analogy": true}], "energy_above_that_mixture_meV_per_atom": 27}, "structure": {"cell": {"a": 8.293, "b": 10.417, "c": 11.392, "alpha": 114.66, "beta": 92.32, "gamma": 100.95}, "sites": [["Ba", "1a", 0, 0, 0], ["Ba", "2i", 0.0128, 0.4219, 0.6286], ["Ba", "2i", 0.1625, 0.9885, 0.6541], ["Ba", "2i", 0.2311, 0.41, 0.0068], ["Ba", "2i", 0.2955, 0.9124, 0.2532], ["Ba", "2i", 0.4212, 0.7662, 0.843], ["Ba", "2i", 0.5028, 0.658, 0.4254], ["In", "2i", 0.1883, 0.2819, 0.3163]], "relaxed_in": "r²SCAN", "before_relaxation": {"source": "a calculated one from the Alexandria database", "space_group": "P-1", "cell": {"a": 8.275, "b": 10.178, "c": 11.344, "alpha": 114.99, "beta": 90.58, "gamma": 100.46}, "sites": [["Ba", "1a", 0, 0, 0], ["Ba", "2i", 0.0166, 0.4207, 0.6299], ["Ba", "2i", 0.1625, 0.9977, 0.6553], ["Ba", "2i", 0.2315, 0.4127, 0.0073], ["Ba", "2i", 0.3074, 0.9141, 0.2564], ["Ba", "2i", 0.421, 0.7702, 0.8516], ["Ba", "2i", 0.4975, 0.6531, 0.4245], ["In", "2i", 0.1923, 0.2774, 0.3183]]}}, "notes_on_the_results": {"notes": ["DFT reaches this structure both by itself and after a learned potential has taken the relaxation's first steps. No distortion of lower symmetry was looked for, except any that an order of spins or orbitals brings, so the crystal may be unstable against one.", "Another structure of this formula, one from Alexandria in space group P-1 too, with much the same sites, lies 8 meV per atom above the crystal.", "DFT often gives a metal weak moments that the real one lacks, so this one's may not be real."]}, "run_times": {"relaxation_and_ground_state": ["The learned potential PET-MAD, first guess at the structure, which DFT may not use (15 atoms): 16 s on 4 vCPUs (AMD EPYC).", "r²SCAN single point, 25 runs: from 12 s (15 atoms, 45 k-points, light settings) to 3.8 min (30 atoms, 30 k-points, spin-polarised, light settings) on 16 vCPUs (AMD EPYC), summing to 35 min.", "r²SCAN relaxation, 5 runs (spin-polarised): from 69 s (15 atoms, 24 k-points, 4 steps) to 7.3 min (30 atoms, 36 k-points, 7 steps) on 16 vCPUs (AMD EPYC), summing to 20 min.", "r²SCAN single point with band energies (30 atoms, 72 k-points, bands at 104 k-points, spin-polarised): 8.0 min on 16 vCPUs (AMD EPYC).", "Together these used 17 vCPU-hours."]}}